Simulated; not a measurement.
{"formula": "La5GaBi2", "space_group": "Pbam", "property": "magnetic ground state among collinear orders", "method": {"name": "r²SCAN+rVV10", "program": "dft", "known_error": "On metals with no moment on V to Ni or in an f shell in our tests, it told rightly whether a magnet has a net moment or is an antiferromagnet in 4 of 7, gave moments to 7 of 18 that have no magnetic order, and made weak magnets' moments several times too large. Its competing phases and elements may have used any of our builds. Put on one zero, their energies agreed within 0.13 meV per atom in nine of ten, but about one magnetic run in fifty ended in another state."}, "notes": ["The moments are spins alone, and a site's is that within a sphere whose radius is about 0.4 of its atom's shortest bond.", "A label such as La1 counts that element's sites, in the structure's order.", "The values with spin–orbit coupling rest on a further run, with no atom moved and the spins started along c. All the others leave it out.", "The polarisation is averaged over about 0.1 eV.", "r²SCAN+rVV10 can give a metal moments that are too large, or that the real one lacks, and can choose the wrong order."], "caution": "Some of these results are doubtful; see the notes after them.", "structure": {"cell": {"a": 8.513, "b": 13.136, "c": 4.782}, "sites": [["La", "2a", 0, 0, 0], ["La", "4g", 0.1408, 0.2922, 0], ["La", "4h", 0.2039, 0.564, 0.5], ["Ga", "2c", 0, 0.5, 0], ["Bi", "4h", 0.0827, 0.8252, 0.5]], "relaxed_in": "r²SCAN+rVV10", "starting_structure": "a calculated one from the Alexandria database"}, "values": {"magnetic_order": "ferromagnetic", "kind_of_order_is_decided_in_this_method": false, "net_moment_μB_per_formula_unit": 3.02, "magnetisation_T": 0.13, "site_moments_μB": {"La1": 0.45, "La2": 0.14, "La3": 0.23, "Ga": -0.11, "Bi": -0.03}, "spin_polarisation_at_fermi_level_percent": 4, "with_spin_orbit": {"sizes_of_spin_moments_μB": {"La": {"from": 0.14, "to": 0.45}}, "net_spin_moment_μB_per_formula_unit": 2.99}, "without_it_on_the_same_k_points": {"sizes_of_spin_moments_μB": {"La": {"from": 0.14, "to": 0.44}}, "net_spin_moment_μB_per_formula_unit": 2.94}, "list_of_orders": [{"order": "parallel spins", "energy_meV_per_magnetic_atom": 0}, {"order": "another order (0.2 μB on only 2/3 of the La)", "energy_meV_per_magnetic_atom": 4.7}, {"order": "spins opposed in all of the La3–La3 pairs at 5.32 Å (0.2 μB on only 1/3 of the La)", "energy_meV_per_magnetic_atom": 12.7}]}, "ground_state": {"method": "r²SCAN+rVV10", "program": "dft", "energy_above_hull_meV_per_atom": 7}, "notes_on_the_results": {"notes": ["By their coarse meshes of k-points, the list's energies can be several meV off.", "The magnetic order is undecided, since the lowest states are too close to rank with confidence. One of them has opposed spins and no net moment, and the values are for another.", "This is the lowest state found from 15 collinear starts. The list's distances and energies, per magnetic atom, are from rougher runs with fewer k-points, on the structure relaxed from parallel spins. With the two compared states relaxed and with the full k-points, the best other state lies 0.1 meV per magnetic atom higher. The list leaves out further states, from +26 up. The atoms that count as magnetic here are 3/5 of the La."]}}